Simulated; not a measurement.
{"series": "dissociative adsorption, as the crystal changes (reaction: SiH₃CH₃(g) → SiH₂CH₃* + H*; face: (001)-2×1; cover of the other sites: none; strain: that of growth on Si; at the two atoms of one dimer (bare Si and bare Ge))", "what_changes": "the crystal", "about": "These values are gathered from the members' own records, and the series may have further members that aren't given here. A pair of members is compared in the methods that have both. The methods disagree on it if two put it in opposite orders, each by more than any stated margin, and it's otherwise too close to tell if one is within that margin. Signs are counted likewise. A percentage is null where the mean size is within the margin. Agreement between methods doesn't show that they're right.", "quantities": [{"quantity": "the barrier from the lowest earlier minimum on the surface to the saddle, in eV", "methods_and_checks": ["Plane-wave PAW DFT on slabs in the DFT code, with no zero-point terms. A learned potential proposed the structures, r²SCAN+rVV10 converged them, and any other method is a single point on those. This sort of step missed our check against measurements. Against 3 measured activation energies of hydrides' and HCl's sticking on Si(001) and Ge(001), with zero-point terms added and the lowest of our mechanisms for each, r²SCAN+rVV10 was off by 0.33 eV on average (98% of their mean size), and too low in each. On the same structures the error was 0.26 eV (77%) in HSE06-D3(BJ), 0.21 eV (62%) in rev-vdW-DF2, 0.19 eV (57%) in RPBE. An apparent activation energy of sticking is only a rough measure of the saddle's energy from the gas. RPBE has no dispersion term, so can put a state that dispersion binds, as it does a large adsorbed molecule, far too high. The methods' agreement is therefore also counted without it."], "members": [{"member": "Si", "r²SCAN+rVV10": 0.42, "HSE06-D3(BJ)": 0.5, "rev-vdW-DF2": 0.51, "RPBE": 0.36}, {"member": "Si₀.₅Ge₀.₅", "r²SCAN+rVV10": 0.47, "HSE06-D3(BJ)": 0.51, "rev-vdW-DF2": 0.49, "RPBE": 0.33}, {"member": "Si₀.₇₅Ge₀.₂₅", "r²SCAN+rVV10": 0.47, "HSE06-D3(BJ)": 0.56, "rev-vdW-DF2": 0.56, "RPBE": 0.4}], "agreement": {"margin": 0.03, "all methods but RPBE": {"on_each_member's_sign": {"agree": 3, "disagree": 0}, "on_each_pair's_order": {"agree": 1, "disagree": 0, "too_close_to_tell": 2}}, "all methods": {"on_each_member's_sign": {"agree": 3, "disagree": 0}, "on_each_pair's_order": {"agree": 1, "disagree": 0, "too_close_to_tell": 2}}, "HSE06-D3(BJ) against r²SCAN+rVV10": {"on_each_member's_sign": {"agree": 3, "disagree": 0}, "on_each_pair's_order": {"agree": 1, "disagree": 0, "too_close_to_tell": 2}, "mean_difference": 0.07, "mean_absolute_difference_as_percent_of_the_mean_size": 15.4, "mean_absolute_difference_in_changes_between_members_as_percent_of_their_mean_size": 100.0}, "rev-vdW-DF2 against r²SCAN+rVV10": {"on_each_member's_sign": {"agree": 3, "disagree": 0}, "on_each_pair's_order": {"agree": 1, "disagree": 0, "too_close_to_tell": 2}, "mean_difference": 0.0667, "mean_absolute_difference_as_percent_of_the_mean_size": 14.7, "mean_absolute_difference_in_changes_between_members_as_percent_of_their_mean_size": 140.0}, "RPBE against r²SCAN+rVV10": {"on_each_member's_sign": {"agree": 3, "disagree": 0}, "on_each_pair's_order": {"agree": 1, "disagree": 0, "too_close_to_tell": 2}, "mean_difference": -0.09, "mean_absolute_difference_as_percent_of_the_mean_size": 19.9, "mean_absolute_difference_in_changes_between_members_as_percent_of_their_mean_size": 160.0}}}, {"quantity": "the largest rise on the whole way from the reactants to the products, any desorption included, in eV", "methods_and_checks": ["Plane-wave PAW DFT on slabs in the DFT code, with no zero-point terms. A learned potential proposed the structures, r²SCAN+rVV10 converged them, and any other method is a single point on those. This sort of step missed our check against measurements. Against 3 measured activation energies of hydrides' and HCl's sticking on Si(001) and Ge(001), with zero-point terms added and the lowest of our mechanisms for each, r²SCAN+rVV10 was off by 0.33 eV on average (98% of their mean size), and too low in each. On the same structures the error was 0.26 eV (77%) in HSE06-D3(BJ), 0.21 eV (62%) in rev-vdW-DF2, 0.19 eV (57%) in RPBE. An apparent activation energy of sticking is only a rough measure of the saddle's energy from the gas. RPBE has no dispersion term, so can put a state that dispersion binds, as it does a large adsorbed molecule, far too high. The methods' agreement is therefore also counted without it."], "members": [{"member": "Si", "r²SCAN+rVV10": 0.42, "HSE06-D3(BJ)": 0.5, "rev-vdW-DF2": 0.51, "RPBE": 0.4}, {"member": "Si₀.₅Ge₀.₅", "r²SCAN+rVV10": 0.47, "HSE06-D3(BJ)": 0.51, "rev-vdW-DF2": 0.49, "RPBE": 0.43}, {"member": "Si₀.₇₅Ge₀.₂₅", "r²SCAN+rVV10": 0.47, "HSE06-D3(BJ)": 0.56, "rev-vdW-DF2": 0.56, "RPBE": 0.47}], "agreement": {"margin": 0.03, "all methods but RPBE": {"on_each_member's_sign": {"agree": 3, "disagree": 0}, "on_each_pair's_order": {"agree": 1, "disagree": 0, "too_close_to_tell": 2}}, "all methods": {"on_each_member's_sign": {"agree": 3, "disagree": 0}, "on_each_pair's_order": {"agree": 1, "disagree": 0, "too_close_to_tell": 2}}, "HSE06-D3(BJ) against r²SCAN+rVV10": {"on_each_member's_sign": {"agree": 3, "disagree": 0}, "on_each_pair's_order": {"agree": 1, "disagree": 0, "too_close_to_tell": 2}, "mean_difference": 0.07, "mean_absolute_difference_as_percent_of_the_mean_size": 15.4, "mean_absolute_difference_in_changes_between_members_as_percent_of_their_mean_size": 100.0}, "rev-vdW-DF2 against r²SCAN+rVV10": {"on_each_member's_sign": {"agree": 3, "disagree": 0}, "on_each_pair's_order": {"agree": 1, "disagree": 0, "too_close_to_tell": 2}, "mean_difference": 0.0667, "mean_absolute_difference_as_percent_of_the_mean_size": 14.7, "mean_absolute_difference_in_changes_between_members_as_percent_of_their_mean_size": 140.0}, "RPBE against r²SCAN+rVV10": {"on_each_member's_sign": {"agree": 3, "disagree": 0}, "on_each_pair's_order": {"agree": 1, "disagree": 0, "too_close_to_tell": 2}, "mean_difference": -0.02, "mean_absolute_difference_as_percent_of_the_mean_size": 4.4, "mean_absolute_difference_in_changes_between_members_as_percent_of_their_mean_size": 80.0}}}, {"quantity": "the saddle's energy from the gas, in eV", "methods_and_checks": ["Plane-wave PAW DFT on slabs in the DFT code, with no zero-point terms. A learned potential proposed the structures, r²SCAN+rVV10 converged them, and any other method is a single point on those. This sort of step missed our check against measurements. Against 3 measured activation energies of hydrides' and HCl's sticking on Si(001) and Ge(001), with zero-point terms added and the lowest of our mechanisms for each, r²SCAN+rVV10 was off by 0.33 eV on average (98% of their mean size), and too low in each. On the same structures the error was 0.26 eV (77%) in HSE06-D3(BJ), 0.21 eV (62%) in rev-vdW-DF2, 0.19 eV (57%) in RPBE. An apparent activation energy of sticking is only a rough measure of the saddle's energy from the gas. RPBE has no dispersion term, so can put a state that dispersion binds, as it does a large adsorbed molecule, far too high. The methods' agreement is therefore also counted without it."], "members": [{"member": "Si", "r²SCAN+rVV10": -0.24, "HSE06-D3(BJ)": -0.28, "rev-vdW-DF2": -0.08, "RPBE": 0.4}, {"member": "Si₀.₅Ge₀.₅", "r²SCAN+rVV10": -0.2, "HSE06-D3(BJ)": -0.28, "rev-vdW-DF2": -0.08, "RPBE": 0.43}, {"member": "Si₀.₇₅Ge₀.₂₅", "r²SCAN+rVV10": -0.18, "HSE06-D3(BJ)": -0.22, "rev-vdW-DF2": -0.01, "RPBE": 0.47}], "agreement": {"margin": 0.03, "all methods but RPBE": {"on_each_member's_sign": {"agree": 2, "disagree": 0, "too_close_to_tell": 1}, "on_each_pair's_order": {"agree": 1, "disagree": 0, "too_close_to_tell": 2}}, "all methods": {"on_each_member's_sign": {"agree": 0, "disagree": 3}, "on_each_pair's_order": {"agree": 1, "disagree": 0, "too_close_to_tell": 2}}, "HSE06-D3(BJ) against r²SCAN+rVV10": {"on_each_member's_sign": {"agree": 3, "disagree": 0}, "on_each_pair's_order": {"agree": 1, "disagree": 0, "too_close_to_tell": 2}, "mean_difference": -0.0533, "mean_absolute_difference_as_percent_of_the_mean_size": 25.8, "mean_absolute_difference_in_changes_between_members_as_percent_of_their_mean_size": 66.7}, "rev-vdW-DF2 against r²SCAN+rVV10": {"on_each_member's_sign": {"agree": 2, "disagree": 0, "too_close_to_tell": 1}, "on_each_pair's_order": {"agree": 1, "disagree": 0, "too_close_to_tell": 2}, "mean_difference": 0.15, "mean_absolute_difference_as_percent_of_the_mean_size": 72.6, "mean_absolute_difference_in_changes_between_members_as_percent_of_their_mean_size": 83.3}, "RPBE against r²SCAN+rVV10": {"on_each_member's_sign": {"agree": 0, "disagree": 3}, "on_each_pair's_order": {"agree": 1, "disagree": 0, "too_close_to_tell": 2}, "mean_difference": 0.64, "mean_absolute_difference_as_percent_of_the_mean_size": 309.7, "mean_absolute_difference_in_changes_between_members_as_percent_of_their_mean_size": 33.3}}}, {"quantity": "the adsorption energy, in eV", "methods_and_checks": ["Plane-wave PAW DFT on slabs in the DFT code, with no zero-point terms. A learned potential proposed the structures, r²SCAN+rVV10 converged them, and any other method is a single point on those. This sort of step missed our check against measurements. Against 3 measured activation energies of hydrides' and HCl's sticking on Si(001) and Ge(001), with zero-point terms added and the lowest of our mechanisms for each, r²SCAN+rVV10 was off by 0.33 eV on average (98% of their mean size), and too low in each. On the same structures the error was 0.26 eV (77%) in HSE06-D3(BJ), 0.21 eV (62%) in rev-vdW-DF2, 0.19 eV (57%) in RPBE. An apparent activation energy of sticking is only a rough measure of the saddle's energy from the gas. RPBE has no dispersion term, so can put a state that dispersion binds, as it does a large adsorbed molecule, far too high. The methods' agreement is therefore also counted without it."], "members": [{"member": "Si", "r²SCAN+rVV10": -0.66, "HSE06-D3(BJ)": -0.77, "rev-vdW-DF2": -0.59, "RPBE": 0.04}, {"member": "Si₀.₅Ge₀.₅", "r²SCAN+rVV10": -0.67, "HSE06-D3(BJ)": -0.79, "rev-vdW-DF2": -0.57, "RPBE": 0.1}, {"member": "Si₀.₇₅Ge₀.₂₅", "r²SCAN+rVV10": -0.66, "HSE06-D3(BJ)": -0.78, "rev-vdW-DF2": -0.57, "RPBE": 0.07}], "agreement": {"margin": 0.03, "all methods but RPBE": {"on_each_member's_sign": {"agree": 3, "disagree": 0}, "on_each_pair's_order": {"agree": 0, "disagree": 0, "too_close_to_tell": 3}}, "all methods": {"on_each_member's_sign": {"agree": 0, "disagree": 3}, "on_each_pair's_order": {"agree": 0, "disagree": 0, "too_close_to_tell": 3}}, "HSE06-D3(BJ) against r²SCAN+rVV10": {"on_each_member's_sign": {"agree": 3, "disagree": 0}, "on_each_pair's_order": {"agree": 0, "disagree": 0, "too_close_to_tell": 3}, "mean_difference": -0.117, "mean_absolute_difference_as_percent_of_the_mean_size": 17.6, "mean_absolute_difference_in_changes_between_members_as_percent_of_their_mean_size": null}, "rev-vdW-DF2 against r²SCAN+rVV10": {"on_each_member's_sign": {"agree": 3, "disagree": 0}, "on_each_pair's_order": {"agree": 0, "disagree": 0, "too_close_to_tell": 3}, "mean_difference": 0.0867, "mean_absolute_difference_as_percent_of_the_mean_size": 13.1, "mean_absolute_difference_in_changes_between_members_as_percent_of_their_mean_size": null}, "RPBE against r²SCAN+rVV10": {"on_each_member's_sign": {"agree": 0, "disagree": 3}, "on_each_pair's_order": {"agree": 0, "disagree": 0, "too_close_to_tell": 3}, "mean_difference": 0.733, "mean_absolute_difference_as_percent_of_the_mean_size": 110.6, "mean_absolute_difference_in_changes_between_members_as_percent_of_their_mean_size": null}}}, {"quantity": "the reaction energy, in eV", "methods_and_checks": ["Plane-wave PAW DFT on slabs in the DFT code, with no zero-point terms. A learned potential proposed the structures, r²SCAN+rVV10 converged them, and any other method is a single point on those. This sort of step missed our check against measurements. Against 3 measured activation energies of hydrides' and HCl's sticking on Si(001) and Ge(001), with zero-point terms added and the lowest of our mechanisms for each, r²SCAN+rVV10 was off by 0.33 eV on average (98% of their mean size), and too low in each. On the same structures the error was 0.26 eV (77%) in HSE06-D3(BJ), 0.21 eV (62%) in rev-vdW-DF2, 0.19 eV (57%) in RPBE. An apparent activation energy of sticking is only a rough measure of the saddle's energy from the gas. RPBE has no dispersion term, so can put a state that dispersion binds, as it does a large adsorbed molecule, far too high. The methods' agreement is therefore also counted without it."], "members": [{"member": "Si", "r²SCAN+rVV10": -2.05, "HSE06-D3(BJ)": -2.12, "rev-vdW-DF2": -1.76, "RPBE": -1.28}, {"member": "Si₀.₅Ge₀.₅", "r²SCAN+rVV10": -1.94, "HSE06-D3(BJ)": -2.02, "rev-vdW-DF2": -1.59, "RPBE": -1.13}, {"member": "Si₀.₇₅Ge₀.₂₅", "r²SCAN+rVV10": -1.99, "HSE06-D3(BJ)": -2.08, "rev-vdW-DF2": -1.7, "RPBE": -1.2}], "agreement": {"margin": 0.03, "all methods but RPBE": {"on_each_member's_sign": {"agree": 3, "disagree": 0}, "on_each_pair's_order": {"agree": 3, "disagree": 0}}, "all methods": {"on_each_member's_sign": {"agree": 3, "disagree": 0}, "on_each_pair's_order": {"agree": 3, "disagree": 0}}, "HSE06-D3(BJ) against r²SCAN+rVV10": {"on_each_member's_sign": {"agree": 3, "disagree": 0}, "on_each_pair's_order": {"agree": 3, "disagree": 0}, "mean_difference": -0.08, "mean_absolute_difference_as_percent_of_the_mean_size": 4.0, "mean_absolute_difference_in_changes_between_members_as_percent_of_their_mean_size": 18.2}, "rev-vdW-DF2 against r²SCAN+rVV10": {"on_each_member's_sign": {"agree": 3, "disagree": 0}, "on_each_pair's_order": {"agree": 3, "disagree": 0}, "mean_difference": 0.31, "mean_absolute_difference_as_percent_of_the_mean_size": 15.6, "mean_absolute_difference_in_changes_between_members_as_percent_of_their_mean_size": 54.5}, "RPBE against r²SCAN+rVV10": {"on_each_member's_sign": {"agree": 3, "disagree": 0}, "on_each_pair's_order": {"agree": 3, "disagree": 0}, "mean_difference": 0.79, "mean_absolute_difference_as_percent_of_the_mean_size": 39.6, "mean_absolute_difference_in_changes_between_members_as_percent_of_their_mean_size": 36.4}}}]}